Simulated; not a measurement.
{"formula": "Zr5Pb3", "space_group": "P6_3/mcm", "property": "relaxed structure and ground state", "method": {"name": "LAK", "program": "VASP 6.6.1", "in_general": "The crystal is relaxed with density functional theory in VASP, a plane-wave PAW code, using LAK, a meta-GGA functional, with spin. DFT starts from a learned potential's guess (PET-MAD or PET-OMat) where that lies near the starting structure, and from the starting structure too where the guess goes far. A few collinear magnetic orders are tried wherever a moment survives, and the relaxation keeps the starting symmetry unless such an order lowers it. All this is at 0 K, for perfectly ordered crystals, without zero-point energy, spin–orbit coupling, a Hubbard U or long-range dispersion forces. VASP gives the energies, forces and stresses, and our own optimiser moves the atoms and the cell, with the stress corrected for the finite cutoff."}, "values": {"volume_Å3_per_atom": 24.74, "density_g_per_cm3": 9.04, "formation_energy_eV_per_atom": -0.25, "band_gap_eV": 0.0, "magnetic_order": "none"}, "structure": {"cell": {"a": 8.755, "c": 5.963}, "sites": [["Zr", "4d", "1/3", "2/3", 0], ["Zr", "6g", 0.2467, 0, 0.25], ["Pb", "6g", 0.6097, 0, 0.25]], "relaxed_in": "LAK", "starting_structure": "a measured one from the Crystallography Open Database", "before_relaxation": {"space_group": "P6_3/mcm", "cell": {"a": 8.529, "c": 5.852}, "sites": [["Zr", "4d", "1/3", "2/3", 0], ["Zr", "6g", 0.25, 0, 0.25], ["Pb", "6g", 0.61, 0, 0.25]]}}, "measured": ["Measured at an unlisted temperature: a = 8.529 Å and c = 5.852 Å (Monatshefte für Chemie 84, 169, 1953; COD 1522609). The relaxed volume is 7.4% larger. In the measured cell, the relaxed fractional coordinates put every atom within 0.03 Å of its measured place."], "notes_on_the_results": {"notes": ["Relaxed Zr₅Pb₃: space group P6_3/mcm, 16 atoms in the primitive cell, 24.74 Å³ per atom, 9.04 g/cm³", "Neighbours: Zr1 has 8 Zr (2 at 2.98 and 6 at 3.68 Å) and 6 Pb at 3.09 Å. Zr2 has 5 Pb (2 at 2.99, 1 at 3.18 and 2 at 3.24 Å) and 10 Zr (8 at 3.68 and 2 at 3.74 Å). Pb has 9 Zr at 2.99 to 3.24 Å and 2 Pb at 3.55 Å.", "Formation energy: −0.250 eV per atom, from hcp Zr (space group P6_3/mmc) and fcc Pb (space group Fm-3m).", "Magnetism: no moments. Weak ones appear on a coarse mesh of k-points, but not on the finest.", "Band gap (LAK): none, so it is a metal. The density of states at the Fermi level, averaged over about 0.1 eV, is 0.60 per eV per atom."]}, "run_times": {"this_calculation": ["VASP, LAK single point, 4 runs (16 atoms, light settings): from 7.3 min (96 k-points) to 34 min (96 k-points, spin-polarised) on 4 vCPUs (AMD EPYC), summing to 75 min.", "VASP, LAK single point, 2 runs (16 atoms, 175 k-points, spin-polarised): 9.7 to 12 min each on 16 vCPUs (AMD EPYC).", "The learned potential PET-OMat, finite-difference Hessian to precondition DFT's relaxation, 3 runs (16 atoms): 9 to 11 s each on 4 vCPUs (AMD EPYC), summing to 29 s.", "VASP, LAK relaxation, 3 runs (16 atoms): from 17 min (175 k-points, 3 steps) to 23 min (80 k-points, spin-polarised, 4 steps) on 16 vCPUs (AMD EPYC), summing to 62 min.", "VASP, LAK single point with band energies (16 atoms, 175 k-points, bands at 47 k-points): 15 min on 16 vCPUs (AMD EPYC).", "Together these used 31 vCPU-hours."]}}